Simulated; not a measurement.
{"formula": "Cu2CdSnSeS3", "space_group": "Cm", "property": "dielectric response", "method": {"name": "r²SCAN perturbation theory, at 0 K", "program": "dft", "known_error": "In our tests against measurements, in r²SCAN, electronic permittivities were typically 5% off (81 crystals)."}, "notes": ["The values leave out spin–orbit coupling.", "The remaining notes are on the crystal's structure and ground state.", "r²SCAN puts Cu's and Ag's filled d levels too high, so such a compound's gap is typically 0.6 to 1.1 eV too narrow, and can close."], "caution": "Some of these results are doubtful; see the notes after them.", "values": {"static_permittivity": null, "electronic_permittivity": null, "ionic_permittivity": null, "refractive_index": null, "principal_refractive_indices": null, "birefringence": null, "reflectance_below_the_gap": null, "electronic_polarisability_Å3_per_formula_unit": null, "static_permittivity_tensor": null, "electronic_permittivity_tensor": null, "born_charges_e": null, "infrared_active_frequencies_cm-1": null, "permittivity_that_each_adds": null, "other_optical_frequencies_cm-1": null, "highest_polar_longitudinal_frequency_cm-1": null}, "structure": {"cell": {"a": 7.983, "b": 7.986, "c": 6.79, "beta": 125.66}, "sites": [["Cu", "4b", 0, 0.2354, 0], ["Cd", "2a", 0.4931, 0, 0.4782], ["Sn", "2a", 0.9869, 0, 0.4844], ["Se", "2a", 0.3792, 0, 0.773], ["S", "2a", 0.8859, 0, 0.7622], ["S", "4b", 0.3524, 0.2596, 0.2079]], "relaxed_in": "r²SCAN", "starting_structure": "a calculated one from the Open Quantum Materials Database"}, "ground_state": {"method": "r²SCAN", "program": "dft", "energy_above_hull_meV_per_atom": 17, "magnetic_order": "none"}, "notes_on_the_results": {"notes": ["The k-mesh may be coarse for the vibrations. It wasn't refined further, since a small error in their forces would change the static permittivity by under 4%.", "The numbers that follow are only as calculated, and are too unsure to count as results. In r²SCAN the least direct gap is only 0.23 eV, under our limit of 0.3 eV, below which the response to a field may not be converged.", "Electronic permittivity ε∞, with the ions held: 10.23 along b, and from 10.37 to 11.83 in the plane of a and c, with a mean of 10.81. Well below the gap and above the vibrations, the mean gives a refractive index of 3.288, and the birefringence is 0.240. The least direct gap is only 0.23 eV in r²SCAN, whose gaps are usually too narrow, so the electronic permittivity and the figures that follow from it may be too large. In our tests r²SCAN's ε∞ was 7% above measurement in GaAs, but 29% in Cu₂O, whose band edge has d states.", "Born charges in e, as means over directions: Cu +0.98, Cd +2.35 (principal values +2.00, +2.51 and +2.54), Sn +3.05, Se −1.62 (principal values −2.28, −1.58 and −1.02), S1 −1.85 (principal values −2.66, −1.76 and −1.11), S2 −1.94 (principal values −2.75, −1.83 and −1.24).", "Static permittivity, with the ions free and the cell held: 13.7 along b, and from 13.6 to 14.1 in the plane of a and c, with a mean of 13.8. Of the 3.00 that the ions add to the mean permittivity, 0.51 comes from the vibration at 246 cm⁻¹ (kinetic energy 84% S), 0.40 from that at 182 cm⁻¹ (67% Se and 21% Cd) and 0.39 from that at 264 cm⁻¹ (80% S and 11% Cd). The lowest vibration that adds 0.1 or more is at 58 cm⁻¹ (45% Cu, 33% Cd and 13% S), and adds 0.12. The polar vibrations' mean frequency, weighted by what each adds and taken over inverse squares, is 164 cm⁻¹. That leaves out those under 58 cm⁻¹, which together add only 0.04.", "Optical vibrations at Γ, without the longitudinal shift, run from 56 to 334 cm⁻¹, and number 21. The lowest optical vibration's kinetic energy is 37% Cu, 35% Cd and 13% Se, and the highest one's 83% S and 16% Sn. With the field that a long polar wave brings, the highest frequency in any direction is 343 cm⁻¹."]}, "run_times": {"this_property": ["r²SCAN DFPT Γ-point phonons, permittivity and Born charges with their ground state (8 atoms, 245 k-points, 10×10×10 k-mesh for the density and further k-points of its own for the field's response): 2.6 min on 16 vCPUs (AMD EPYC)."]}}